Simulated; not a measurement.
{"formula": "C21H21OP", "space_group": "R3", "property": "Bader charges", "method": {"name": "r²SCAN+rVV10, with Bader's analysis of the density", "program": "our DFT code", "known_error": "In our tests on over 100 crystals, our DFT code's and VASP's mean charges of an element differed by 0.01 e in the median, and by about 0.3 e at most, in perchlorates, where our DFT code's match a calculation with all the electrons."}, "notes": ["Sites are numbered by element in the order of the structure's list, and are given only where an element's atoms differ by 0.05 e or more.", "A Bader charge is not an oxidation state: in a salt it's usually smaller, and in an alloy it also counts how the atoms share the space.", "Our own script averages the atoms' charges, and gives any maximum of the density on a bond between two like atoms of a non-metal or metalloid to those atoms.", "The remaining notes are on the crystal's structure and ground state.", "In a crystal of molecules, the gap in r²SCAN+rVV10 was typically 35 to 45% narrower than by G₀W₀ in our tests."], "values": {"mean_charges_e": {"C": -0.13, "H": 0.06, "P": 3.09, "O": -1.53}, "charges_of_unlike_sites_e": {"C1": -0.04, "C2": -0.05, "C3": -0.03, "C4": -0.04, "C5": -0.05, "C6": -0.65, "C7": -0.05}, "mean_basin_volumes_Å3": {"C": 11.3, "H": 6.5, "P": 5.3, "O": 22.1}}, "structure": {"cell": {"a": 16.261, "c": 5.424}, "sites": [["C", "9b", 0.0026, 0.483, 0], ["C", "9b", 0.0123, 0.5585, 0.6112], ["C", "9b", 0.0628, 0.1897, 0.0822], ["C", "9b", 0.0695, 0.2404, 0.296], ["C", "9b", 0.0963, 0.8649, 0.9068], ["C", "9b", 0.11, 0.0187, 0.0402], ["C", "9b", 0.1516, 0.7807, 0.1589], ["H", "9b", 0.0134, 0.2095, 0.4324], ["H", "9b", 0.064, 0.8711, 0.7381], ["H", "9b", 0.0833, 0.7313, 0.8069], ["H", "9b", 0.104, 0.0293, 0.843], ["H", "9b", 0.1504, 0.3694, 0.4994], ["H", "9b", 0.1669, 0.0846, 0.1185], ["H", "9b", 0.1618, 0.7203, 0.1872], ["P", "3a", 0, 0, 0.1806], ["O", "3a", 0, 0, 0.4563]], "relaxed_in": "r²SCAN+rVV10", "starting_structure": "a measured one from the Crystallography Open Database"}, "ground_state": {"method": "r²SCAN+rVV10", "program": "our DFT code", "energy_above_hull_meV_per_atom": 124, "magnetic_order": "none"}, "notes_on_the_results": {"notes": ["The basins leave out 3% of the cell, where the density is under 0.001 electrons per bohr³.", "The remaining notes are on the crystal's structure and ground state.", "Its volume ends 6% smaller than in the measured structure from which it began. The calculation leaves out thermal and zero-point expansion."]}, "run_times": {"this_property": ["Our DFT code, r²SCAN+rVV10 single point with Bader charges (44 atoms, 112 k-points): 14 s on 16 vCPUs (AMD EPYC)."]}}